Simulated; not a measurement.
{"formula": "BaPbO2", "space_group": "P2_1/c", "property": "spin–orbit splittings at the band edges", "method": {"name": "r²SCAN with spin–orbit coupling", "program": "dft", "known_error": "In our tests on 11 semiconductors with no atom heavier than tellurium, r²SCAN's split-off energies were typically 5% under the measured ones (in Carrier and Wei, arXiv:cond-mat/0403409), while its gaps are usually too narrow, and its spin splittings have had only one test against measurement (Sakano et al., arXiv:1205.3005)."}, "notes": ["The bands, and so the gap, were made self-consistent with spin–orbit coupling, with no atom moved.", "The crystal has an inversion, which with time reversal keeps every level twofold, so no band's spins are split.", "Coordinates of k are in the reciprocal axes of the conventional cell.", "The remaining notes are on the crystal's structure and ground state.", "The gap in r²SCAN is typically 20 to 30% too narrow, by our tests."], "caution": "The crystal's structure or ground state is in some doubt; see the notes after the results.", "structure": {"cell": {"a": 5.33, "b": 11.065, "c": 5.489, "beta": 91.97}, "sites": [["Ba", "4e", 0.0127, 0.1273, 0.2529], ["Pb", "4e", 0.4963, 0.6278, 0.7422], ["O", "4e", 0.0872, 0.1249, 0.7442], ["O", "4e", 0.4759, 0.6769, 0.1369]], "relaxed_in": "r²SCAN", "starting_structure": "a guess, made by putting other elements into another crystal's structure, and relaxing or resizing it with learned potentials"}, "values": {"r²SCAN_gap_without_the_coupling_eV": 2.43, "r²SCAN_gap_with_the_coupling_eV": 2.35, "valence_top_at": "near k = (0.49, 0, −0.34)", "conduction_bottom_at": "near k = (0.02, 0, −0.35)", "valence_spin_splitting_meV": 0, "valence_spin_splitting_coefficient_α_eV_Å": 0, "conduction_spin_splitting_meV": 0, "conduction_spin_splitting_coefficient_α_eV_Å": 0}, "ground_state": {"method": "r²SCAN", "program": "dft", "energy_above_hull_meV_per_atom": 33, "magnetic_order": "none"}, "notes_on_the_results": {"notes": ["Without the coupling, neither edge is a threefold level that lies clear of the other bands, so no split-off energy is given.", "The remaining notes are on the crystal's structure and ground state.", "The crystal lies 33 meV per atom above another structure of this formula, one from our own calculations in space group P2_1/c too but with its atoms arranged differently."]}, "run_times": {"this_property": ["r²SCAN+SOC single point with band energies (16 atoms, 36 k-points, with a search for the band edges over many further k-points): 28 s on 16 vCPUs (Intel Xeon)."]}}